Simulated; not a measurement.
{"material": "amorphous Mg₀.₆Hf₀.₄O₁.₄ on 4H-SiC", "family": "amorphous insulators on GaN and silicon carbide", "design": {"channel": "4H-SiC", "host": "Mg", "guest": "Hf", "share": 0.4, "nitrogen": 0}, "what": "one periodic stack of amorphous Mg₀.₆Hf₀.₄O₁.₄ and 4H-SiC(0001), with two interfaces", "formula": "Hf18Mg27C120H24O75Si120", "method": "Quenched from the melt with the learned potential PET-MAD, and partly relaxed in r²SCAN with the channel's inner planes held. The barriers use this stack's line-up, HSE06 edges for the channel, and dielectric-dependent PBE0 edges for the vibrating glass. The channel is two mirrored halves, whose backs are capped with hydrogen and face each other across a gap.", "check_against_measurements": {"summary": "Barriers for holes were compared with 18 photoemission values from three groups, mostly of simple oxides on GaN. A change of insulator within one group's values was 0.63 eV off, against 1.03 eV for predicting no change, but among the metal oxides alone it was hardly better than predicting no change. Barriers for electrons failed the same check (1.6 eV off, no better than no change), and oxynitrides, the interface's own dipole and the other properties are unchecked.", "properties": {"barrier for holes": {"bar": "missed, with an error in a change of 0.63 eV, where 0.5 was allowed and predicting no change gives 1.03", "least_change_taken_as_resolved": "0.65 eV"}}, "failed": {"barrier for electrons": "an error in a change of 1.63 eV, against a bar of 0.50 and 1.60 for predicting no change"}}, "caveats": ["The hybrid's gaps of these glasses can miss those of real films by about 2 eV either way. Silica's is 9.9 eV against a measured 8.9 (Afanas'ev and Stesmans, 2000), and MgO's barriers on GaN are 2.3 eV for holes and 0.1 for electrons, against a measured 1.2 and 2.8 (Supardan and colleagues, 2019)."], "why_null": "On GaN, this method put the conduction edge about 3 eV too low for MgO, and 1.5 eV too high for an oxide of Al and Ti, so it gives no barrier for electrons for insulators like those.", "caution": "Some of these results are doubtful; see the notes after them.", "quench_ps": 13.8, "barriers_ev": {"electrons": null, "holes": 2.355}, "r2scan_gap_at_one_k_point_ev": 3.035, "largest_force_left_ev_angstrom": 0.111, "structure_from_learned_potential": {"lattice_angstrom": [[9.228, 5.328, 0.0], [-9.228, 5.328, 0.0], [0.0, 0.0, 46.016]], "sites_fractional": [["Si", 0.998, 0.5012, 0.5946], ["Si", 0.1642, 0.837, 0.5949], ["Si", 0.0001, 0.0034, 0.5957], ["Si", 0.1615, 0.3342, 0.596], ["Si", 0.3322, 0.6707, 0.595], ["Si", 0.3323, 0.1745, 0.5975], ["Si", 0.4997, 0.5039, 0.5966], ["Si", 0.664, 0.8356, 0.5955], ["Si", 0.4989, 0.0066, 0.5951], ["Si", 0.6619, 0.3365, 0.5962], ["Si", 0.8351, 0.6721, 0.5956], ["Si", 0.8289, 0.1693, 0.5955], ["C", 0.1651, 0.6692, 0.5817], ["C", 0.3316, 0.0052, 0.5828], ["C", 0.1652, 0.1697, 0.5822], ["C", 0.331, 0.502, 0.5831], ["C", 0.4989, 0.8374, 0.5821], ["C", 0.4981, 0.3374, 0.5821], ["C", 0.666, 0.6703, 0.5822], ["C", 0.8315, 0.0026, 0.5828], ["C", 0.6653, 0.1713, 0.5818], ["C", 0.8313, 0.5023, 0.5827], ["C", 0.9996, 0.8377, 0.5814], ["C", 0.9963, 0.3341, 0.5817], ["Si", 0.1664, 0.667, 0.5406], ["Si", 0.333, 0.0014, 0.5412], ["Si", 0.1667, 0.1672, 0.5411], ["Si", 0.3329, 0.5, 0.5413], ["Si", 0.4999, 0.8339, 0.5408], ["Si", 0.4995, 0.3339, 0.5412], ["Si", 0.6665, 0.6671, 0.541], ["Si", 0.8331, 0.0004, 0.541], ["Si", 0.6665, 0.1677, 0.5408], ["Si", 0.8326, 0.5001, 0.5411], ["Si", 1.0, 0.8342, 0.5406], ["Si", 0.9993, 0.3331, 0.5407], ["C", 0.1667, 0.5, 0.5273], ["C", 0.3333, 0.8333, 0.5273], ["C", 0.1667, 1.0, 0.5273], ["C", 0.3333, 0.3333, 0.5273], ["C", 0.5, 0.6667, 0.5273], ["C", 0.5, 0.1667, 0.5273], ["C", 0.6667, 0.5, 0.5273], ["C", 0.8333, 0.8333, 0.5273], ["C", 0.6667, 1.0, 0.5273], ["C", 0.8333, 0.3333, 0.5273], ["C", 0.0, 0.6667, 0.5273], ["C", 0.0, 0.1667, 0.5273], ["Si", 0.1667, 0.5, 0.4861], ["Si", 0.3333, 0.8333, 0.4861], ["Si", 0.1667, 1.0, 0.4861], ["Si", 0.3333, 0.3333, 0.4861], ["Si", 0.5, 0.6667, 0.4861], ["Si", 0.5, 0.1667, 0.4861], ["Si", 0.6667, 0.5, 0.4861], ["Si", 0.8333, 0.8333, 0.4861], ["Si", 0.6667, 1.0, 0.4861], ["Si", 0.8333, 0.3333, 0.4861], ["Si", 0.0, 0.6667, 0.4861], ["Si", 0.0, 0.1667, 0.4861], ["C", 0.1667, 0.6667, 0.4724], ["C", 0.3333, 0.0, 0.4724], ["C", 0.1667, 0.1667, 0.4724], ["C", 0.3333, 0.5, 0.4724], ["C", 0.5, 0.8333, 0.4724], ["C", 0.5, 0.3333, 0.4724], ["C", 0.6667, 0.6667, 0.4724], ["C", 0.8333, 0.0, 0.4724], ["C", 0.6667, 0.1667, 0.4724], ["C", 0.8333, 0.5, 0.4724], ["C", 0.0, 0.8333, 0.4724], ["C", 0.0, 0.3333, 0.4724], ["Si", 0.1667, 0.6667, 0.4314], ["Si", 0.3333, 0.0, 0.4314], ["Si", 0.1667, 0.1667, 0.4314], ["Si", 0.3333, 0.5, 0.4314], ["Si", 0.5, 0.8333, 0.4314], ["Si", 0.5, 0.3333, 0.4314], ["Si", 0.6667, 0.6667, 0.4314], ["Si", 0.8333, 0.0, 0.4314], ["Si", 0.6667, 0.1667, 0.4314], ["Si", 0.8333, 0.5, 0.4314], ["Si", 0.0, 0.8333, 0.4314], ["Si", 0.0, 0.3333, 0.4314], ["C", 1.0, 0.5, 0.4178], ["C", 0.1667, 0.8333, 0.4178], ["C", 0.0, 0.0, 0.4178], ["C", 0.1667, 0.3333, 0.4178], ["C", 0.3333, 0.6667, 0.4178], ["C", 0.3333, 0.1667, 0.4178], ["C", 0.5, 0.5, 0.4178], ["C", 0.6667, 0.8333, 0.4178], ["C", 0.5, 1.0, 0.4178], ["C", 0.6667, 0.3333, 0.4178], ["C", 0.8333, 0.6667, 0.4178], ["C", 0.8333, 0.1667, 0.4178], ["Si", 1.0, 0.5, 0.3767], ["Si", 0.1667, 0.8333, 0.3767], ["Si", 0.0, 0.0, 0.3767], ["Si", 0.1667, 0.3333, 0.3767], ["Si", 0.3333, 0.6667, 0.3767], ["Si", 0.3333, 0.1667, 0.3767], ["Si", 0.5, 0.5, 0.3767], ["Si", 0.6667, 0.8333, 0.3767], ["Si", 0.5, 1.0, 0.3767], ["Si", 0.6667, 0.3333, 0.3767], ["Si", 0.8333, 0.6667, 0.3767], ["Si", 0.8333, 0.1667, 0.3767], ["C", 0.1667, 0.6667, 0.363], ["C", 0.3333, 0.0, 0.363], ["C", 0.1667, 0.1667, 0.363], ["C", 0.3333, 0.5, 0.363], ["C", 0.5, 0.8333, 0.363], ["C", 0.5, 0.3333, 0.363], ["C", 0.6667, 0.6667, 0.363], ["C", 0.8333, 0.0, 0.363], ["C", 0.6667, 0.1667, 0.363], ["C", 0.8333, 0.5, 0.363], ["C", 0.0, 0.8333, 0.363], ["C", 0.0, 0.3333, 0.363], ["H", 0.1667, 0.6667, 0.3397], ["H", 0.3333, 0.0, 0.3397], ["H", 0.1667, 0.1667, 0.3397], ["H", 0.3333, 0.5, 0.3397], ["H", 0.5, 0.8333, 0.3397], ["H", 0.5, 0.3333, 0.3397], ["H", 0.6667, 0.6667, 0.3397], ["H", 0.8333, 0.0, 0.3397], ["H", 0.6667, 0.1667, 0.3397], ["H", 0.8333, 0.5, 0.3397], ["H", 0.0, 0.8333, 0.3397], ["H", 0.0, 0.3333, 0.3397], ["Si", 0.0029, 0.5007, 0.0008], ["Si", 0.167, 0.8356, 0.0012], ["Si", 0.0022, 0.0019, 0.0003], ["Si", 0.1695, 0.3357, 0.9994], ["Si", 0.3379, 0.6703, 0.9995], ["Si", 0.3395, 0.1693, 0.9986], ["Si", 0.5045, 0.5031, 0.9989], ["Si", 0.6675, 0.8324, 0.9991], ["Si", 0.5009, 0.9996, 0.9993], ["Si", 0.6736, 0.3355, 0.0002], ["Si", 0.8364, 0.6673, 0.9994], ["Si", 0.8322, 0.1646, 0.0012], ["C", 0.1692, 0.6684, 0.0136], ["C", 0.3353, 0.0016, 0.0133], ["C", 0.1713, 0.1691, 0.0126], ["C", 0.3362, 0.502, 0.0127], ["C", 0.5032, 0.8352, 0.0136], ["C", 0.5043, 0.3353, 0.0129], ["C", 0.6705, 0.6682, 0.0131], ["C", 0.834, 0.9989, 0.0136], ["C", 0.6665, 0.1662, 0.0136], ["C", 0.8372, 0.5024, 0.0138], ["C", 0.0002, 0.8339, 0.0139], ["C", 0.0013, 0.3332, 0.0137], ["Si", 0.1673, 0.667, 0.0547], ["Si", 0.3339, 0.0006, 0.0546], ["Si", 0.1678, 0.1673, 0.0543], ["Si", 0.3339, 0.5003, 0.0542], ["Si", 0.5006, 0.8337, 0.0545], ["Si", 0.5005, 0.3336, 0.0542], ["Si", 0.6674, 0.667, 0.0543], ["Si", 0.8331, 0.9994, 0.0547], ["Si", 0.6661, 0.1663, 0.0547], ["Si", 0.8338, 0.5006, 0.0548], ["Si", 0.9996, 0.8332, 0.0549], ["Si", 0.0004, 0.3333, 0.0548], ["C", 0.1667, 0.5, 0.0683], ["C", 0.3333, 0.8333, 0.0683], ["C", 0.1667, 1.0, 0.0683], ["C", 0.3333, 0.3333, 0.0683], ["C", 0.5, 0.6667, 0.0683], ["C", 0.5, 0.1667, 0.0683], ["C", 0.6667, 0.5, 0.0683], ["C", 0.8333, 0.8333, 0.0683], ["C", 0.6667, 1.0, 0.0683], ["C", 0.8333, 0.3333, 0.0683], ["C", 0.0, 0.6667, 0.0683], ["C", 0.0, 0.1667, 0.0683], ["Si", 0.1667, 0.5, 0.1094], ["Si", 0.3333, 0.8333, 0.1094], ["Si", 0.1667, 1.0, 0.1094], ["Si", 0.3333, 0.3333, 0.1094], ["Si", 0.5, 0.6667, 0.1094], ["Si", 0.5, 0.1667, 0.1094], ["Si", 0.6667, 0.5, 0.1094], ["Si", 0.8333, 0.8333, 0.1094], ["Si", 0.6667, 1.0, 0.1094], ["Si", 0.8333, 0.3333, 0.1094], ["Si", 0.0, 0.6667, 0.1094], ["Si", 0.0, 0.1667, 0.1094], ["C", 0.1667, 0.6667, 0.1231], ["C", 0.3333, 0.0, 0.1231], ["C", 0.1667, 0.1667, 0.1231], ["C", 0.3333, 0.5, 0.1231], ["C", 0.5, 0.8333, 0.1231], ["C", 0.5, 0.3333, 0.1231], ["C", 0.6667, 0.6667, 0.1231], ["C", 0.8333, 0.0, 0.1231], ["C", 0.6667, 0.1667, 0.1231], ["C", 0.8333, 0.5, 0.1231], ["C", 0.0, 0.8333, 0.1231], ["C", 0.0, 0.3333, 0.1231], ["Si", 0.1667, 0.6667, 0.1642], ["Si", 0.3333, 0.0, 0.1642], ["Si", 0.1667, 0.1667, 0.1642], ["Si", 0.3333, 0.5, 0.1642], ["Si", 0.5, 0.8333, 0.1642], ["Si", 0.5, 0.3333, 0.1642], ["Si", 0.6667, 0.6667, 0.1642], ["Si", 0.8333, 0.0, 0.1642], ["Si", 0.6667, 0.1667, 0.1642], ["Si", 0.8333, 0.5, 0.1642], ["Si", 0.0, 0.8333, 0.1642], ["Si", 0.0, 0.3333, 0.1642], ["C", 1.0, 0.5, 0.1777], ["C", 0.1667, 0.8333, 0.1777], ["C", 0.0, 0.0, 0.1777], ["C", 0.1667, 0.3333, 0.1777], ["C", 0.3333, 0.6667, 0.1777], ["C", 0.3333, 0.1667, 0.1777], ["C", 0.5, 0.5, 0.1777], ["C", 0.6667, 0.8333, 0.1777], ["C", 0.5, 1.0, 0.1777], ["C", 0.6667, 0.3333, 0.1777], ["C", 0.8333, 0.6667, 0.1777], ["C", 0.8333, 0.1667, 0.1777], ["Si", 1.0, 0.5, 0.2189], ["Si", 0.1667, 0.8333, 0.2189], ["Si", 0.0, 0.0, 0.2189], ["Si", 0.1667, 0.3333, 0.2189], ["Si", 0.3333, 0.6667, 0.2189], ["Si", 0.3333, 0.1667, 0.2189], ["Si", 0.5, 0.5, 0.2189], ["Si", 0.6667, 0.8333, 0.2189], ["Si", 0.5, 1.0, 0.2189], ["Si", 0.6667, 0.3333, 0.2189], ["Si", 0.8333, 0.6667, 0.2189], ["Si", 0.8333, 0.1667, 0.2189], ["C", 0.1667, 0.6667, 0.2326], ["C", 0.3333, 0.0, 0.2326], ["C", 0.1667, 0.1667, 0.2326], ["C", 0.3333, 0.5, 0.2326], ["C", 0.5, 0.8333, 0.2326], ["C", 0.5, 0.3333, 0.2326], ["C", 0.6667, 0.6667, 0.2326], ["C", 0.8333, 0.0, 0.2326], ["C", 0.6667, 0.1667, 0.2326], ["C", 0.8333, 0.5, 0.2326], ["C", 0.0, 0.8333, 0.2326], ["C", 0.0, 0.3333, 0.2326], ["H", 0.1667, 0.6667, 0.2558], ["H", 0.3333, 0.0, 0.2558], ["H", 0.1667, 0.1667, 0.2558], ["H", 0.3333, 0.5, 0.2558], ["H", 0.5, 0.8333, 0.2558], ["H", 0.5, 0.3333, 0.2558], ["H", 0.6667, 0.6667, 0.2558], ["H", 0.8333, 0.0, 0.2558], ["H", 0.6667, 0.1667, 0.2558], ["H", 0.8333, 0.5, 0.2558], ["H", 0.0, 0.8333, 0.2558], ["H", 0.0, 0.3333, 0.2558], ["O", 0.0085, 0.4988, 0.6307], ["Mg", 0.8275, 0.9997, 0.6538], ["O", 0.3398, 0.6843, 0.9642], ["O", 0.8571, 0.206, 0.7811], ["O", 0.691, 0.3465, 0.9645], ["O", 0.2584, 0.7568, 0.7407], ["Hf", 0.1428, 0.8235, 0.7135], ["O", 0.4604, 0.6814, 0.8436], ["O", 0.1775, 0.329, 0.804], ["O", 0.8278, 0.1583, 0.9656], ["Hf", 0.1964, 0.8193, 0.8826], ["O", 0.9402, 0.3723, 0.9126], ["Mg", 0.0462, 0.4014, 0.8746], ["O", 0.6735, 0.6106, 0.7492], ["O", 0.8263, 0.7181, 0.8018], ["Hf", 0.6354, 0.72, 0.8192], ["Hf", 0.1645, 0.6723, 0.656], ["O", 0.5074, 0.0149, 0.6308], ["Hf", 0.9867, 0.2472, 0.9387], ["Mg", 0.7339, 0.0026, 0.7688], ["Mg", 0.4453, 0.862, 0.8215], ["O", 0.6083, 0.8621, 0.7982], ["O", 0.2361, 0.3977, 0.87], ["O", 0.3336, 0.6872, 0.6311], ["O", 0.812, 0.9192, 0.7389], ["O", 0.8223, 0.1684, 0.632], ["O", 0.1408, 0.3233, 0.6314], ["O", 0.661, 0.561, 0.6874], ["O", 0.6902, 0.382, 0.7741], ["Mg", 0.8192, 0.5092, 0.6935], ["O", 0.2614, 0.7103, 0.8024], ["O", 0.1615, 0.8392, 0.9651], ["O", 0.331, 0.1929, 0.6326], ["O", 0.1773, 0.9648, 0.911], ["Mg", 0.0029, 0.9607, 0.7659], ["O", 0.6066, 0.9941, 0.6826], ["Mg", 0.5218, 0.3465, 0.9459], ["Hf", 0.0798, 0.6133, 0.8262], ["Hf", 0.8184, 0.9714, 0.8866], ["O", 0.4955, 0.2159, 0.687], ["O", 0.3583, 0.1715, 0.9627], ["O", 0.5038, 0.5136, 0.8071], ["Hf", 0.6232, 0.1772, 0.6626], ["O", 0.4933, 0.9924, 0.9635], ["Mg", 0.2696, 0.8819, 0.7752], ["O", 0.3465, 0.9189, 0.8535], ["O", 0.4002, 0.2729, 0.7535], ["O", 0.8435, 0.6854, 0.6308], ["Mg", 0.3282, 0.9943, 0.9425], ["Mg", 0.4792, 0.3633, 0.6602], ["O", 0.4931, 0.7182, 0.7098], ["Hf", 0.9733, 0.2197, 0.8155], ["Mg", 0.3314, 0.4664, 0.8297], ["Mg", 0.8554, 0.359, 0.7611], ["O", 0.5972, 0.0419, 0.746], ["O", 0.0114, 0.6901, 0.6811], ["Hf", 0.5175, 0.8429, 0.9345], ["Hf", 0.4668, 0.9, 0.7178], ["O", 0.1317, 0.9215, 0.7964], ["O", 0.9395, 0.1471, 0.858], ["Hf", 0.3134, 0.1755, 0.7153], ["Mg", 0.5325, 0.1693, 0.7669], ["O", 0.7898, 0.8415, 0.851], ["Hf", 0.9899, 0.3308, 0.6608], ["Mg", 0.3022, 0.0349, 0.8264], ["Mg", 0.361, 0.611, 0.8807], ["Mg", 0.1727, 0.6767, 0.9451], ["Mg", 0.1946, 0.5881, 0.7654], ["O", 0.138, 0.9931, 0.6904], ["O", 0.6714, 0.4762, 0.9176], ["O", 0.6585, 0.836, 0.6322], ["Mg", 0.6817, 0.6722, 0.6512], ["O", 0.0053, 0.1208, 0.9095], ["O", 0.8461, 0.6676, 0.9627], ["O", 0.9962, 0.7983, 0.7432], ["O", 0.1755, 0.6215, 0.8697], ["Mg", 0.1655, 0.1768, 0.6555], ["O", 0.3109, 0.3255, 0.6876], ["Hf", 0.6858, 0.7297, 0.7152], ["O", 0.1226, 0.1238, 0.739], ["O", 0.0312, 0.7453, 0.8491], ["Mg", 0.1416, 0.1881, 0.8753], ["O", 0.1584, 0.3338, 0.9637], ["O", 0.6464, 0.3269, 0.6318], ["O", 0.9837, 0.1588, 0.6786], ["O", 0.4322, 0.03, 0.7976], ["O", 0.8904, 0.5088, 0.7319], ["O", 0.8239, 0.8497, 0.6811], ["O", 0.327, 0.8251, 0.9169], ["O", 0.3101, 0.8234, 0.6833], ["Mg", 0.5437, 0.4428, 0.7726], ["O", 0.0054, 0.5034, 0.9648], ["Hf", 0.8468, 0.4869, 0.9333], ["Mg", 0.9959, 0.8422, 0.6557], ["O", 0.1511, 0.8258, 0.6306], ["O", 0.828, 0.82, 0.9122], ["O", 0.1561, 0.0525, 0.85], ["O", 0.1501, 0.5048, 0.6806], ["O", 0.0017, 0.998, 0.9648], ["Mg", 0.2207, 0.2976, 0.7641], ["Hf", 0.8519, 0.6081, 0.7653], ["Hf", 0.998, 0.8567, 0.9356], ["O", 0.6664, 0.9856, 0.906], ["O", 0.983, 0.4037, 0.835], ["O", 1.0, 0.0041, 0.6318], ["O", 0.6546, 0.8212, 0.9634], ["O", 0.9956, 0.5525, 0.7848], ["O", 0.4981, 0.6767, 0.9122], ["Hf", 0.9836, 0.8928, 0.828], ["O", 0.2409, 0.4632, 0.7451], ["O", 0.9403, 0.0221, 0.801], ["Mg", 0.4947, 0.8499, 0.6518], ["O", 0.3358, 0.0047, 0.7301], ["Mg", 0.647, 0.6472, 0.933], ["Mg", 0.9683, 0.0236, 0.7089], ["Mg", 0.2998, 0.4978, 0.7056], ["O", 0.5151, 0.5052, 0.9638], ["O", 0.0153, 0.6763, 0.9177], ["O", 0.5107, 0.5148, 0.6319], ["O", 0.8154, 0.3294, 0.6789]]}, "structure_after_r2scan": {"lattice_angstrom": [[9.228, 5.328, 0.0], [-9.228, 5.328, 0.0], [0.0, 0.0, 46.016]], "sites_fractional": [["Si", 0.9975, 0.4975, 0.5947], ["Si", 0.1638, 0.8331, 0.5951], ["Si", 0.9998, 0.9997, 0.5957], ["Si", 0.1613, 0.3304, 0.5958], ["Si", 0.332, 0.6674, 0.5947], ["Si", 0.3315, 0.1706, 0.597], ["Si", 0.4994, 0.5008, 0.5966], ["Si", 0.6635, 0.832, 0.5955], ["Si", 0.4984, 0.003, 0.595], ["Si", 0.661, 0.3328, 0.5962], ["Si", 0.8347, 0.6689, 0.5956], ["Si", 0.8285, 0.1656, 0.5955], ["C", 0.1645, 0.6659, 0.5816], ["C", 0.3311, 0.0017, 0.5828], ["C", 0.1645, 0.1665, 0.582], ["C", 0.3308, 0.499, 0.583], ["C", 0.4988, 0.8346, 0.5819], ["C", 0.4977, 0.3346, 0.582], ["C", 0.6657, 0.6673, 0.5822], ["C", 0.8313, 0.9995, 0.5828], ["C", 0.665, 0.1683, 0.5818], ["C", 0.831, 0.4992, 0.5828], ["C", 0.9995, 0.8345, 0.5814], ["C", 0.996, 0.3311, 0.5817], ["Si", 0.1662, 0.6664, 0.5407], ["Si", 0.3328, 0.0006, 0.5413], ["Si", 0.1665, 0.1665, 0.5411], ["Si", 0.3329, 0.4994, 0.5413], ["Si", 0.4999, 0.8335, 0.5408], ["Si", 0.4994, 0.3335, 0.5412], ["Si", 0.6664, 0.6666, 0.5411], ["Si", 0.833, 0.9998, 0.5411], ["Si", 0.6665, 0.1672, 0.5408], ["Si", 0.8325, 0.4996, 0.5412], ["Si", 0.0, 0.8338, 0.5407], ["Si", 0.9991, 0.3325, 0.5407], ["C", 0.1667, 0.5, 0.5273], ["C", 0.3333, 0.8333, 0.5273], ["C", 0.1667, 1.0, 0.5273], ["C", 0.3333, 0.3333, 0.5273], ["C", 0.5, 0.6667, 0.5273], ["C", 0.5, 0.1667, 0.5273], ["C", 0.6667, 0.5, 0.5273], ["C", 0.8333, 0.8333, 0.5273], ["C", 0.6667, 1.0, 0.5273], ["C", 0.8333, 0.3333, 0.5273], ["C", 0.0, 0.6667, 0.5273], ["C", 0.0, 0.1667, 0.5273], ["Si", 0.1667, 0.5, 0.4861], ["Si", 0.3333, 0.8333, 0.4861], ["Si", 0.1667, 1.0, 0.4861], ["Si", 0.3333, 0.3333, 0.4861], ["Si", 0.5, 0.6667, 0.4861], ["Si", 0.5, 0.1667, 0.4861], ["Si", 0.6667, 0.5, 0.4861], ["Si", 0.8333, 0.8333, 0.4861], ["Si", 0.6667, 1.0, 0.4861], ["Si", 0.8333, 0.3333, 0.4861], ["Si", 0.0, 0.6667, 0.4861], ["Si", 0.0, 0.1667, 0.4861], ["C", 0.1667, 0.6667, 0.4724], ["C", 0.3333, 0.0, 0.4724], ["C", 0.1667, 0.1667, 0.4724], ["C", 0.3333, 0.5, 0.4724], ["C", 0.5, 0.8333, 0.4724], ["C", 0.5, 0.3333, 0.4724], ["C", 0.6667, 0.6667, 0.4724], ["C", 0.8333, 0.0, 0.4724], ["C", 0.6667, 0.1667, 0.4724], ["C", 0.8333, 0.5, 0.4724], ["C", 0.0, 0.8333, 0.4724], ["C", 0.0, 0.3333, 0.4724], ["Si", 0.1667, 0.6667, 0.4314], ["Si", 0.3333, 0.0, 0.4314], ["Si", 0.1667, 0.1667, 0.4314], ["Si", 0.3333, 0.5, 0.4314], ["Si", 0.5, 0.8333, 0.4314], ["Si", 0.5, 0.3333, 0.4314], ["Si", 0.6667, 0.6667, 0.4314], ["Si", 0.8333, 0.0, 0.4314], ["Si", 0.6667, 0.1667, 0.4314], ["Si", 0.8333, 0.5, 0.4314], ["Si", 0.0, 0.8333, 0.4314], ["Si", 0.0, 0.3333, 0.4314], ["C", 1.0, 0.5, 0.4178], ["C", 0.1667, 0.8333, 0.4178], ["C", 0.0, 0.0, 0.4178], ["C", 0.1667, 0.3333, 0.4178], ["C", 0.3333, 0.6667, 0.4178], ["C", 0.3333, 0.1667, 0.4178], ["C", 0.5, 0.5, 0.4178], ["C", 0.6667, 0.8333, 0.4178], ["C", 0.5, 1.0, 0.4178], ["C", 0.6667, 0.3333, 0.4178], ["C", 0.8333, 0.6667, 0.4178], ["C", 0.8333, 0.1667, 0.4178], ["Si", 1.0, 0.5, 0.3767], ["Si", 0.1667, 0.8333, 0.3767], ["Si", 0.0, 0.0, 0.3767], ["Si", 0.1667, 0.3333, 0.3767], ["Si", 0.3333, 0.6667, 0.3767], ["Si", 0.3333, 0.1667, 0.3767], ["Si", 0.5, 0.5, 0.3767], ["Si", 0.6667, 0.8333, 0.3767], ["Si", 0.5, 1.0, 0.3767], ["Si", 0.6667, 0.3333, 0.3767], ["Si", 0.8333, 0.6667, 0.3767], ["Si", 0.8333, 0.1667, 0.3767], ["C", 0.1667, 0.6667, 0.363], ["C", 0.3333, 0.0, 0.363], ["C", 0.1667, 0.1667, 0.363], ["C", 0.3333, 0.5, 0.363], ["C", 0.5, 0.8333, 0.363], ["C", 0.5, 0.3333, 0.363], ["C", 0.6667, 0.6667, 0.363], ["C", 0.8333, 0.0, 0.363], ["C", 0.6667, 0.1667, 0.363], ["C", 0.8333, 0.5, 0.363], ["C", 0.0, 0.8333, 0.363], ["C", 0.0, 0.3333, 0.363], ["H", 0.1667, 0.6667, 0.3397], ["H", 0.3333, 0.0, 0.3397], ["H", 0.1667, 0.1667, 0.3397], ["H", 0.3333, 0.5, 0.3397], ["H", 0.5, 0.8333, 0.3397], ["H", 0.5, 0.3333, 0.3397], ["H", 0.6667, 0.6667, 0.3397], ["H", 0.8333, 0.0, 0.3397], ["H", 0.6667, 0.1667, 0.3397], ["H", 0.8333, 0.5, 0.3397], ["H", 0.0, 0.8333, 0.3397], ["H", 0.0, 0.3333, 0.3397], ["Si", 0.0018, 0.4995, 0.0011], ["Si", 0.1665, 0.8336, 0.0012], ["Si", 0.0013, 1.0, 0.0002], ["Si", 0.168, 0.3333, 0.9994], ["Si", 0.3371, 0.668, 0.9997], ["Si", 0.3386, 0.1666, 0.9985], ["Si", 0.5037, 0.5006, 0.999], ["Si", 0.6668, 0.8305, 0.9994], ["Si", 0.5009, 0.9973, 0.9992], ["Si", 0.6736, 0.3335, 0.0005], ["Si", 0.8356, 0.6654, 0.9994], ["Si", 0.8315, 0.1631, 0.0013], ["C", 0.169, 0.667, 0.0137], ["C", 0.335, 0.9996, 0.0132], ["C", 0.1705, 0.1671, 0.0125], ["C", 0.3353, 0.4997, 0.0126], ["C", 0.5026, 0.8333, 0.0137], ["C", 0.5036, 0.3331, 0.0129], ["C", 0.6696, 0.6662, 0.0131], ["C", 0.8338, 0.9976, 0.0136], ["C", 0.666, 0.1643, 0.0137], ["C", 0.8363, 0.501, 0.0141], ["C", 0.9999, 0.8327, 0.0137], ["C", 0.0006, 0.3318, 0.0137], ["Si", 0.1672, 0.6668, 0.0547], ["Si", 0.3338, 0.0002, 0.0545], ["Si", 0.1677, 0.1669, 0.0542], ["Si", 0.3337, 0.4998, 0.0542], ["Si", 0.5005, 0.8334, 0.0545], ["Si", 0.5004, 0.3332, 0.0542], ["Si", 0.6673, 0.6665, 0.0543], ["Si", 0.833, 0.999, 0.0546], ["Si", 0.6659, 0.1658, 0.0547], ["Si", 0.8336, 0.5004, 0.0549], ["Si", 0.9994, 0.8329, 0.0547], ["Si", 0.0001, 0.333, 0.0547], ["C", 0.1667, 0.5, 0.0683], ["C", 0.3333, 0.8333, 0.0683], ["C", 0.1667, 1.0, 0.0683], ["C", 0.3333, 0.3333, 0.0683], ["C", 0.5, 0.6667, 0.0683], ["C", 0.5, 0.1667, 0.0683], ["C", 0.6667, 0.5, 0.0683], ["C", 0.8333, 0.8333, 0.0683], ["C", 0.6667, 1.0, 0.0683], ["C", 0.8333, 0.3333, 0.0683], ["C", 0.0, 0.6667, 0.0683], ["C", 0.0, 0.1667, 0.0683], ["Si", 0.1667, 0.5, 0.1094], ["Si", 0.3333, 0.8333, 0.1094], ["Si", 0.1667, 1.0, 0.1094], ["Si", 0.3333, 0.3333, 0.1094], ["Si", 0.5, 0.6667, 0.1094], ["Si", 0.5, 0.1667, 0.1094], ["Si", 0.6667, 0.5, 0.1094], ["Si", 0.8333, 0.8333, 0.1094], ["Si", 0.6667, 1.0, 0.1094], ["Si", 0.8333, 0.3333, 0.1094], ["Si", 0.0, 0.6667, 0.1094], ["Si", 0.0, 0.1667, 0.1094], ["C", 0.1667, 0.6667, 0.1231], ["C", 0.3333, 0.0, 0.1231], ["C", 0.1667, 0.1667, 0.1231], ["C", 0.3333, 0.5, 0.1231], ["C", 0.5, 0.8333, 0.1231], ["C", 0.5, 0.3333, 0.1231], ["C", 0.6667, 0.6667, 0.1231], ["C", 0.8333, 0.0, 0.1231], ["C", 0.6667, 0.1667, 0.1231], ["C", 0.8333, 0.5, 0.1231], ["C", 0.0, 0.8333, 0.1231], ["C", 0.0, 0.3333, 0.1231], ["Si", 0.1667, 0.6667, 0.1642], ["Si", 0.3333, 0.0, 0.1642], ["Si", 0.1667, 0.1667, 0.1642], ["Si", 0.3333, 0.5, 0.1642], ["Si", 0.5, 0.8333, 0.1642], ["Si", 0.5, 0.3333, 0.1642], ["Si", 0.6667, 0.6667, 0.1642], ["Si", 0.8333, 0.0, 0.1642], ["Si", 0.6667, 0.1667, 0.1642], ["Si", 0.8333, 0.5, 0.1642], ["Si", 0.0, 0.8333, 0.1642], ["Si", 0.0, 0.3333, 0.1642], ["C", 1.0, 0.5, 0.1777], ["C", 0.1667, 0.8333, 0.1777], ["C", 0.0, 0.0, 0.1777], ["C", 0.1667, 0.3333, 0.1777], ["C", 0.3333, 0.6667, 0.1777], ["C", 0.3333, 0.1667, 0.1777], ["C", 0.5, 0.5, 0.1777], ["C", 0.6667, 0.8333, 0.1777], ["C", 0.5, 1.0, 0.1777], ["C", 0.6667, 0.3333, 0.1777], ["C", 0.8333, 0.6667, 0.1777], ["C", 0.8333, 0.1667, 0.1777], ["Si", 1.0, 0.5, 0.2189], ["Si", 0.1667, 0.8333, 0.2189], ["Si", 0.0, 0.0, 0.2189], ["Si", 0.1667, 0.3333, 0.2189], ["Si", 0.3333, 0.6667, 0.2189], ["Si", 0.3333, 0.1667, 0.2189], ["Si", 0.5, 0.5, 0.2189], ["Si", 0.6667, 0.8333, 0.2189], ["Si", 0.5, 1.0, 0.2189], ["Si", 0.6667, 0.3333, 0.2189], ["Si", 0.8333, 0.6667, 0.2189], ["Si", 0.8333, 0.1667, 0.2189], ["C", 0.1667, 0.6667, 0.2326], ["C", 0.3333, 0.0, 0.2326], ["C", 0.1667, 0.1667, 0.2326], ["C", 0.3333, 0.5, 0.2326], ["C", 0.5, 0.8333, 0.2326], ["C", 0.5, 0.3333, 0.2326], ["C", 0.6667, 0.6667, 0.2326], ["C", 0.8333, 0.0, 0.2326], ["C", 0.6667, 0.1667, 0.2326], ["C", 0.8333, 0.5, 0.2326], ["C", 0.0, 0.8333, 0.2326], ["C", 0.0, 0.3333, 0.2326], ["H", 0.1667, 0.6667, 0.2558], ["H", 0.3333, 0.0, 0.2558], ["H", 0.1667, 0.1667, 0.2558], ["H", 0.3333, 0.5, 0.2558], ["H", 0.5, 0.8333, 0.2558], ["H", 0.5, 0.3333, 0.2558], ["H", 0.6667, 0.6667, 0.2558], ["H", 0.8333, 0.0, 0.2558], ["H", 0.6667, 0.1667, 0.2558], ["H", 0.8333, 0.5, 0.2558], ["H", 0.0, 0.8333, 0.2558], ["H", 0.0, 0.3333, 0.2558], ["O", 0.0085, 0.4916, 0.6307], ["Mg", 0.827, 0.9919, 0.6541], ["O", 0.3386, 0.6795, 0.9643], ["O", 0.8609, 0.1873, 0.7818], ["O", 0.6918, 0.3422, 0.9649], ["O", 0.2605, 0.7432, 0.7407], ["Hf", 0.1484, 0.8141, 0.7132], ["O", 0.4579, 0.6571, 0.844], ["O", 0.1817, 0.3, 0.8047], ["O", 0.8262, 0.1549, 0.9657], ["Hf", 0.1928, 0.8051, 0.8827], ["O", 0.9443, 0.3554, 0.9138], ["Mg", 0.0496, 0.383, 0.8756], ["O", 0.677, 0.5934, 0.7491], ["O", 0.8226, 0.6933, 0.8021], ["Hf", 0.6325, 0.6971, 0.8194], ["Hf", 0.1648, 0.6634, 0.6557], ["O", 0.5075, 0.0086, 0.6306], ["Hf", 0.9842, 0.2214, 0.9392], ["Mg", 0.7361, 0.9835, 0.7694], ["Mg", 0.4443, 0.8411, 0.8216], ["O", 0.6068, 0.84, 0.7983], ["O", 0.2373, 0.3745, 0.8709], ["O", 0.3338, 0.682, 0.6307], ["O", 0.8165, 0.9039, 0.7394], ["O", 0.8218, 0.1621, 0.6321], ["O", 0.1401, 0.3158, 0.6312], ["O", 0.6665, 0.5525, 0.6875], ["O", 0.6899, 0.3612, 0.7739], ["Mg", 0.8237, 0.4991, 0.6939], ["O", 0.2615, 0.691, 0.8024], ["O", 0.1603, 0.8357, 0.965], ["O", 0.3295, 0.1861, 0.6321], ["O", 0.1776, 0.9566, 0.9105], ["Mg", 0.0034, 0.9416, 0.7655], ["O", 0.6089, 0.9858, 0.6825], ["Mg", 0.5234, 0.3415, 0.9465], ["Hf", 0.0834, 0.5935, 0.827], ["Hf", 0.8137, 0.9507, 0.8864], ["O", 0.4974, 0.206, 0.6862], ["O", 0.3573, 0.1662, 0.9626], ["O", 0.5045, 0.4891, 0.8077], ["Hf", 0.6266, 0.1697, 0.662], ["O", 0.4931, 0.9871, 0.9634], ["Mg", 0.2693, 0.8608, 0.7758], ["O", 0.3438, 0.8972, 0.8533], ["O", 0.4018, 0.2587, 0.7528], ["O", 0.8431, 0.6812, 0.6307], ["Mg", 0.3281, 0.9883, 0.9424], ["Mg", 0.4801, 0.3513, 0.6586], ["O", 0.4978, 0.7062, 0.711], ["Hf", 0.9772, 0.1977, 0.8159], ["Mg", 0.3329, 0.4402, 0.8307], ["Mg", 0.8536, 0.3369, 0.7616], ["O", 0.6011, 0.0255, 0.7464], ["O", 0.014, 0.6812, 0.6813], ["Hf", 0.5166, 0.8345, 0.9348], ["Hf", 0.4715, 0.8876, 0.7176], ["O", 0.1276, 0.8955, 0.7964], ["O", 0.9377, 0.1231, 0.8579], ["Hf", 0.3167, 0.1639, 0.7144], ["Mg", 0.5311, 0.1502, 0.7666], ["O", 0.7858, 0.8194, 0.851], ["Hf", 0.9919, 0.3229, 0.6607], ["Mg", 0.2993, 0.013, 0.8262], ["Mg", 0.3606, 0.592, 0.8813], ["Mg", 0.1717, 0.6708, 0.9451], ["Mg", 0.1909, 0.5706, 0.7649], ["O", 0.1402, 0.9824, 0.6902], ["O", 0.6733, 0.4653, 0.9177], ["O", 0.6583, 0.8305, 0.6322], ["Mg", 0.6819, 0.6653, 0.6516], ["O", 0.0014, 0.0947, 0.9095], ["O", 0.8453, 0.6661, 0.9627], ["O", 0.9961, 0.7784, 0.7425], ["O", 0.1767, 0.6044, 0.8708], ["Mg", 0.1661, 0.1695, 0.6552], ["O", 0.3127, 0.3144, 0.6873], ["Hf", 0.69, 0.7163, 0.7157], ["O", 0.1249, 0.1062, 0.7391], ["O", 0.0262, 0.7198, 0.8492], ["Mg", 0.1399, 0.1619, 0.8758], ["O", 0.1541, 0.3272, 0.9636], ["O", 0.6437, 0.3199, 0.6318], ["O", 0.9854, 0.1515, 0.6789], ["O", 0.4311, 0.0113, 0.7975], ["O", 0.8931, 0.4888, 0.7322], ["O", 0.8246, 0.841, 0.6811], ["O", 0.3269, 0.8181, 0.9169], ["O", 0.3136, 0.8111, 0.6831], ["Mg", 0.547, 0.4254, 0.7725], ["O", 0.0037, 0.5054, 0.9654], ["Hf", 0.8489, 0.4748, 0.9332], ["Mg", 0.9968, 0.8346, 0.6557], ["O", 0.1512, 0.8185, 0.6307], ["O", 0.8255, 0.8037, 0.9122], ["O", 0.1522, 0.0241, 0.8504], ["O", 0.1522, 0.4965, 0.6804], ["O", 0.9995, 0.998, 0.9644], ["Mg", 0.223, 0.2797, 0.7639], ["Hf", 0.8549, 0.5894, 0.7653], ["Hf", 0.9989, 0.8523, 0.9358], ["O", 0.6697, 0.9767, 0.9063], ["O", 0.9919, 0.3843, 0.8353], ["O", 0.9997, 0.9979, 0.6318], ["O", 0.6546, 0.8188, 0.9638], ["O", 0.9953, 0.5318, 0.7857], ["O", 0.4994, 0.6684, 0.9127], ["Hf", 0.9788, 0.8666, 0.8279], ["O", 0.2352, 0.4431, 0.7452], ["O", 0.9388, 0.9986, 0.8011], ["Mg", 0.4931, 0.8432, 0.6517], ["O", 0.3427, 0.9942, 0.729], ["Mg", 0.6507, 0.6393, 0.9338], ["Mg", 0.97, 0.0134, 0.7089], ["Mg", 0.2979, 0.4834, 0.7057], ["O", 0.5147, 0.4998, 0.9639], ["O", 0.0142, 0.6677, 0.9177], ["O", 0.5113, 0.5094, 0.632], ["O", 0.8175, 0.3212, 0.6786]]}, "definitions": "The barrier for holes is the channel's valence edge less the insulator's, and that for electrons is the insulator's conduction edge less the channel's. By our own rule, the glass's valence edge passes over one filled level for every 20 anions, which in oxides usually puts it 0.2 to 0.7 eV under the highest, and with nitrogen can put it further. Its conduction edge passes over up to as many empty levels that are spread over fewer than ten atoms.", "notes_on_the_results": {"known_limit": "Against 12 measured cases on GaN and SiC, ten of this method's conduction edges were within about 0.8 eV, as often high as low. MgO's was about 3 eV too low, and that of an oxide of Al and Ti 1.5 eV too high. So a change in the barrier for electrons between insulators was no better than predicting none. "}, "run_times": ["r²SCAN and HSE06 on the channel's crystal (8 atoms): 8 s on 16 vCPUs (Intel Xeon).", "melt, quench and vibrations of the glass with PET-MAD, 6 runs (113 atoms): 3,678 to 3,972 s each on 4 vCPUs (AMD EPYC).", "r²SCAN relaxation of the glass in the DFT code, 6 runs (113 atoms): 161 to 482 s each on 16 vCPUs (AMD EPYC, Intel Xeon).", "levels of the glass in the DFT code, once with HSE06 and twice with dielectric-dependent PBE0, 6 runs (113 atoms): 420 to 601 s each on 16 vCPUs (AMD EPYC).", "melt and quench of the insulator on the channel with PET-MAD, 10 runs (288 atoms): 984 to 3,039 s each on 16 vCPUs (AMD EPYC).", "r²SCAN relaxation of the stack in the DFT code, 10 runs (384 atoms): 205 to 358 s each on 16 vCPUs (AMD EPYC, Intel Xeon)."]}